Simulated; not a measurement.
{"series": "Loss of I from ScIZ2 as a radical, in the gas", "what_changes": "the ligand Z, which stays", "about": "These values are gathered from the members' own records, and the series may have further members that aren't given here. A pair of members is compared in the methods that have both. The methods disagree on it if two put it in opposite orders, each by more than any stated margin, and it's otherwise too close to tell if one is within that margin. Signs are counted likewise. A percentage is null where the mean size is within the margin. Agreement between methods doesn't show that they're right.", "quantities": [{"quantity": "the reaction's enthalpy at 298 K, in kJ/mol", "methods_and_checks": ["Single points, in Gaussian bases, on PBE0-D3(BJ) structures, with shared vibrational and spin–orbit terms. CCSD(T) is in a triple-zeta basis, with MP2's correction to quadruple zeta. A member may never have been made. The check that follows covers only the members that are marked as within it. On 30 measured transition metals' bond enthalpies (nearly all to F, Cl or methyl, and none of them to Zr or Hf), ωB97M-V is off by a mean of 18 kJ/mol (4.8%), and passes the marks that were set beforehand."], "members": [{"member": "ScCp2I (Z = Cp)", "note": "ωB97M-V's reaction energy is 29 kJ/mol below CCSD(T)'s 404 (both electronic), so the main value is unsure.", "ωB97M-V": 336.1, "PBE0-D3(BJ)": 347.0, "r²SCAN-D4": 349.9, "ωB97M(2)": 364.0, "CCSD(T)": 364.7}, {"member": "ScCl2I (Z = Cl)", "note": "ωB97M-V's reaction energy is 26 kJ/mol below CCSD(T)'s 390 (both electronic), so the main value is unsure.", "ωB97M-V": 330.5, "PBE0-D3(BJ)": 347.1, "r²SCAN-D4": 354.2, "ωB97M(2)": 351.3, "CCSD(T)": 356.2}], "agreement": {"margin": 4.0, "all methods": {"on_each_member's_sign": {"agree": 2, "disagree": 0}, "on_each_pair's_order": {"agree": 0, "disagree": 1}}, "PBE0-D3(BJ) against ωB97M-V": {"on_each_member's_sign": {"agree": 2, "disagree": 0}, "on_each_pair's_order": {"agree": 0, "disagree": 0, "too_close_to_tell": 1}, "mean_difference": 13.8, "mean_absolute_difference_as_percent_of_the_mean_size": 4.1, "mean_absolute_difference_in_changes_between_members_as_percent_of_their_mean_size": 101.8}, "r²SCAN-D4 against ωB97M-V": {"on_each_member's_sign": {"agree": 2, "disagree": 0}, "on_each_pair's_order": {"agree": 0, "disagree": 1}, "mean_difference": 18.7, "mean_absolute_difference_as_percent_of_the_mean_size": 5.6, "mean_absolute_difference_in_changes_between_members_as_percent_of_their_mean_size": 176.8}, "ωB97M(2) against ωB97M-V": {"on_each_member's_sign": {"agree": 2, "disagree": 0}, "on_each_pair's_order": {"agree": 1, "disagree": 0}, "mean_difference": 24.3, "mean_absolute_difference_as_percent_of_the_mean_size": 7.3, "mean_absolute_difference_in_changes_between_members_as_percent_of_their_mean_size": 126.8}, "CCSD(T) against ωB97M-V": {"on_each_member's_sign": {"agree": 2, "disagree": 0}, "on_each_pair's_order": {"agree": 1, "disagree": 0}, "mean_difference": 27.1, "mean_absolute_difference_as_percent_of_the_mean_size": 8.1, "mean_absolute_difference_in_changes_between_members_as_percent_of_their_mean_size": 51.8}}}, {"quantity": "the length of the bond that breaks, in Å", "methods_and_checks": ["Relaxed in PBE0-D3(BJ), in the DFT code. On 33 measured gas-phase bond lengths, PBE0-D3(BJ) is off by a mean of 0.009 Å (0.5%), and passes the marks that were set beforehand."], "members": [{"member": "ScCp2I (Z = Cp)", "PBE0-D3(BJ)": 2.769}, {"member": "ScCl2I (Z = Cl)", "PBE0-D3(BJ)": 2.646}]}]}